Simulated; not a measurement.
{"material": "amorphous SiO₂/largely crystalline HfO₂ with an oxide layer of 75% Sc and 25% V", "family": "dipole layers between amorphous silica and largely crystalline hafnia", "design": {"dopant": "V", "codopant": "Sc", "share": 75}, "added_cations_1e14_per_cm2": {"Sc": 5.44, "V": 1.81}, "method": "Learned potentials made this structure. NEP89 quenched the two films, and PET-MAD relaxed them, and then, with every mass set to 25 u, melted the middle of the stack at 5000 K, held it at 3200 K for 4.5 ps, cooled it to 1400 K in 9 ps and then to 100 K, and relaxed it. r²SCAN at 500 eV (PAW, Γ point, dipole correction) then relaxed it for up to 12 steps, towards 0.12 eV/Å. Atoms tagged 0 stayed where the potentials put them, and those tagged 2 moved as one body. The undoped stacks' and crystalline oxides' values were calculated beforehand in the DFT code, with the same PAW files. A threshold shift is the vacuum step of a blank, which is the same stack with a layer of HfO₂, less this stack's.", "check_against_measurements": "This method missed its check: for six elements, differences between mean shifts were 0.32 V off, where 0.25 was allowed and predicting no change gives 0.44. That supports a large change's direction, and not its size. The other quantities are unchecked. Measured with Sc alone, in other stacks: −0.05 V for a whole film of its oxide, with fixed charge taken out (Adachi et al., ECS Transactions 11(4), 157, 2007). No measured shift was compared for V.", "limits": "There is no silicon channel, gate metal or fixed charge, and the layer was put at the interface by hand. The potentials have no explicit long-range electrostatics. PET-MAD's energies favour large dipoles more than r²SCAN's do, so it probably exaggerates differences between layers. The slab's free faces can set its gap. The melt's height is fixed by an assumed volume for each oxide, which the added thickness mostly repeats.", "note": "This is one small glass. Its step scatters from glass to glass by 0.6 to 1.2 V, depending on the layer, so only the mean of many is a prediction. A state's shares are as the DFT code divides it among the atoms, and another division would give other shares.", "zero_of_the_shifts": "The blank only adds HfO₂ to HfO₂, which should shift nothing, yet its vacuum step lies 0.26 ± 0.05 V from that of the stack with no layer, for an unknown cause. So the zero of these shifts is unsure by about that much, and those from the blank were mostly more negative than the measured ones. This layer's mean shift is negative from the blank and positive from the stack with no layer, so the calculation doesn't show which way it moves a threshold.", "threshold_shift_of_all_cells_V": {"mean": -0.195, "standard_error": 0.083, "cells": 126, "mean_from_the_stack_with_no_layer": 0.074}, "r2SCAN": {"vacuum_step_hafnia_less_silica_eV": -2.953, "slab_gap_eV": 2.089, "highest_filled_state_shares": {"O": 0.95, "Si": 0.04, "Hf": 0.0, "Sc": 0.01, "V": 0.0}, "lowest_empty_state_shares": {"O": 0.27, "Si": 0.01, "Hf": 0.02, "Sc": 0.03, "V": 0.67}, "threshold_shift_V": 1.096, "largest_force_left_eV_per_angstrom": 0.119, "dopants": {"Sc": {"effective_coordination_number": 4.92, "oxygen_bond_angstrom": 2.067, "share_of_its_oxygens_on_Si": 0.23, "share_of_its_oxygens_on_Hf": 0.65}, "V": {"effective_coordination_number": 3.91, "oxygen_bond_angstrom": 1.71, "share_of_its_oxygens_on_Si": 0.25, "share_of_its_oxygens_on_Hf": 0.38}}, "Si_O_Si_bridges": 46, "oxygens_on_one_Si": 6, "O_O_bonds": 0}, "structure_from_the_learned_potentials": {"cell_angstrom": [10.5, 10.5, 29.0], "elements": "O O Si O Si O O O O O Si Si O O O O O O O Si O O Si O O O O O Si O O O O Si O Si O Si O O Si O O O Si O O O Si O Si Si Si Si Si O O O O O O O O O Si Si Si Si O Si O Si Hf O O O Hf Hf O O O O O O Hf Hf O O O O O O O O O O O O O O O Hf Hf O O Hf Hf O O Hf Hf O O O Hf O O Hf Hf Hf O Hf O O O O O Hf O O Hf Hf O Hf O O O O Hf Hf O O Hf Hf O Sc O O Sc Sc O Sc O O O Sc Sc O V O O V O O O O", "tags": "0001001101111000001110110011010100000101011001001011111111001111100000001122122121212221211112212222221121111222212211221121211222112111121211121111111111111111111111", "positions_angstrom": [[3.497, 2.172, 6.244], [4.709, 10.22, 8.57], [0.591, 2.062, 8.605], [7.486, 2.605, 9.41], [2.102, 1.363, 6.254], [1.678, 7.81, 5.146], [0.736, 1.953, 10.215], [3.294, 3.657, 11.848], [9.574, 1.588, 8.262], [8.722, 0.579, 10.544], [6.814, 4.042, 9.762], [0.146, 5.967, 11.781], [5.453, 3.816, 10.598], [1.025, 2.388, 5.588], [9.637, 4.157, 6.336], [4.038, 8.484, 5.798], [7.383, 0.137, 8.213], [5.687, 0.768, 6.404], [4.682, 7.779, 10.762], [4.309, 4.752, 11.24], [10.459, 5.993, 10.15], [10.448, 8.305, 8.879], [4.455, 1.028, 9.539], [7.648, 5.006, 10.749], [1.365, 6.654, 7.526], [8.922, 6.267, 7.957], [8.284, 7.447, 10.238], [2.325, 7.865, 9.797], [2.509, 8.99, 5.904], [8.79, 9.247, 12.486], [2.26, 10.498, 5.378], [2.945, 1.166, 10.046], [4.19, 7.248, 8.174], [8.236, 1.189, 9.081], [9.948, 6.637, 5.611], [6.011, 10.142, 7.545], [7.526, 5.428, 5.917], [3.746, 7.075, 9.7], [5.747, 3.474, 6.318], [5.461, 9.202, 12.531], [4.978, 2.168, 6.858], [9.171, 6.167, 12.429], [0.767, 4.537, 12.257], [4.911, 2.234, 8.501], [9.001, 5.64, 6.465], [6.705, 7.082, 12.383], [5.216, 6.1, 6.278], [1.629, 1.094, 7.802], [1.779, 1.055, 11.217], [0.963, 3.523, 7.965], [5.085, 7.513, 12.358], [9.508, 7.006, 9.278], [4.716, 0.075, 12.259], [1.99, 3.635, 12.746], [7.869, 6.458, 11.496], [3.562, 5.505, 9.998], [4.665, 5.814, 12.374], [0.66, 10.306, 11.591], [6.573, 4.87, 8.371], [2.074, 9.091, 7.456], [5.006, 0.948, 13.654], [5.288, 0.851, 10.935], [9.496, 0.922, 13.319], [3.049, 10.454, 12.138], [9.498, 0.044, 11.869], [6.244, 4.941, 6.764], [4.938, 7.596, 6.806], [1.471, 7.997, 8.452], [6.199, 8.6, 7.078], [1.042, 6.544, 5.927], [1.518, 5.007, 5.643], [0.704, 3.779, 6.363], [2.742, 9.198, 19.651], [4.113, 9.582, 15.749], [6.359, 6.473, 22.039], [9.859, 3.95, 21.849], [6.264, 3.777, 19.731], [8.108, 5.358, 22.331], [8.104, 9.237, 23.785], [9.842, 7.626, 18.017], [6.358, 3.948, 21.847], [8.121, 4.738, 20.148], [2.858, 6.472, 22.041], [1.04, 10.365, 20.168], [4.608, 5.358, 22.331], [1.107, 0.11, 22.317], [8.111, 6.798, 23.851], [4.363, 2.726, 19.472], [9.857, 1.229, 22.031], [9.38, 8.563, 15.342], [8.169, 7.693, 20.072], [8.056, 10.286, 20.036], [4.45, 7.953, 19.497], [4.606, 9.238, 23.789], [4.608, 6.797, 23.854], [2.867, 0.28, 18.34], [6.355, 9.201, 21.836], [4.606, 3.984, 23.8], [9.858, 6.475, 22.029], [4.606, 1.542, 23.846], [9.858, 9.204, 21.834], [6.359, 7.947, 23.422], [0.344, 9.106, 16.446], [4.691, 10.369, 20.183], [2.858, 9.198, 21.835], [1.048, 6.436, 18.302], [10.012, 3.781, 19.706], [1.957, 3.237, 17.186], [1.371, 5.824, 16.222], [1.107, 5.358, 22.33], [9.858, 7.946, 23.416], [1.109, 3.984, 23.802], [1.107, 1.541, 23.848], [4.681, 5.118, 20.222], [2.858, 7.947, 23.422], [2.857, 1.225, 22.03], [1.082, 5.17, 20.178], [4.766, 1.064, 18.443], [9.858, 2.691, 23.429], [6.357, 2.691, 23.428], [1.194, 7.827, 19.869], [9.87, 8.882, 19.76], [8.106, 3.984, 23.804], [9.505, 2.222, 18.544], [2.856, 3.948, 21.846], [6.4, 5.038, 18.213], [8.06, 0.512, 16.055], [4.606, 0.109, 22.315], [1.103, 6.797, 23.851], [6.357, 1.225, 22.033], [8.146, 0.806, 17.974], [2.803, 3.986, 19.727], [8.107, 1.542, 23.85], [8.197, 9.717, 14.379], [2.58, 1.171, 14.851], [0.575, 0.599, 16.28], [9.902, 10.136, 18.172], [1.106, 9.237, 23.788], [4.82, 6.331, 18.351], [8.107, 0.112, 22.316], [1.51, 8.857, 14.742], [6.247, 10.112, 18.039], [6.444, 8.912, 19.739], [2.858, 2.691, 23.425], [1.288, 2.663, 19.719], [5.831, 8.648, 16.48], [2.943, 5.516, 18.395], [1.96, 8.171, 17.429], [0.935, 1.211, 18.313], [3.037, 7.725, 15.393], [1.542, 2.048, 12.612], [1.955, 8.732, 12.761], [6.687, 8.64, 14.861], [6.703, 2.086, 18.75], [1.12, 7.12, 12.279], [8.208, 6.306, 18.587], [0.481, 1.546, 14.53], [2.378, 3.924, 14.325], [1.446, 4.126, 15.836], [6.606, 7.57, 18.117], [0.027, 3.369, 15.331], [4.11, 0.736, 15.164], [4.565, 7.014, 16.51], [3.71, 7.779, 13.469], [4.73, 1.639, 16.49], [9.917, 5.112, 18.236]]}, "structure_after_r2SCAN": {"cell_angstrom": [10.5, 10.5, 29.0], "elements": "O O Si O Si O O O O O Si Si O O O O O O O Si O O Si O O O O O Si O O O O Si O Si O Si O O Si O O O Si O O O Si O Si Si Si Si Si O O O O O O O O O Si Si Si Si O Si O Si Hf O O O Hf Hf O O O O O O Hf Hf O O O O O O O O O O O O O O O Hf Hf O O Hf Hf O O Hf Hf O O O Hf O O Hf Hf Hf O Hf O O O O O Hf O O Hf Hf O Hf O O O O Hf Hf O O Hf Hf O Sc O O Sc Sc O Sc O O O Sc Sc O V O O V O O O O", "tags": "0001001101111000001110110011010100000101011001001011111111001111100000001122122121212221211112212222221121111222212211221121211222112111121211121111111111111111111111", "positions_angstrom": [[3.497, 2.172, 6.244], [4.709, 10.22, 8.57], [0.591, 2.062, 8.605], [7.486, 2.586, 9.425], [2.102, 1.363, 6.254], [1.678, 7.81, 5.146], [0.749, 1.934, 10.21], [3.296, 3.639, 11.782], [9.574, 1.588, 8.262], [8.74, 0.535, 10.501], [6.827, 4.03, 9.744], [0.177, 5.868, 11.744], [5.468, 3.818, 10.581], [1.025, 2.388, 5.588], [9.637, 4.157, 6.336], [4.038, 8.484, 5.798], [7.383, 0.137, 8.213], [5.687, 0.768, 6.404], [4.728, 7.778, 10.714], [4.318, 4.746, 11.207], [10.49, 5.966, 10.121], [10.448, 8.305, 8.879], [4.482, 1.03, 9.514], [7.704, 4.949, 10.734], [1.365, 6.654, 7.526], [8.922, 6.267, 7.957], [8.301, 7.4, 10.215], [2.33, 7.876, 9.815], [2.509, 8.99, 5.904], [8.915, 9.09, 12.29], [2.26, 10.498, 5.378], [2.978, 1.177, 10.021], [4.19, 7.248, 8.174], [8.236, 1.189, 9.081], [9.948, 6.637, 5.611], [6.011, 10.142, 7.545], [7.526, 5.428, 5.917], [3.752, 7.074, 9.685], [5.747, 3.474, 6.318], [5.597, 9.2, 12.46], [4.978, 2.168, 6.858], [9.22, 6.117, 12.406], [0.722, 4.397, 12.205], [4.911, 2.234, 8.501], [9.001, 5.64, 6.465], [6.759, 7.032, 12.332], [5.216, 6.1, 6.278], [1.629, 1.094, 7.802], [1.813, 1.02, 11.146], [0.963, 3.523, 7.965], [5.164, 7.493, 12.286], [9.53, 6.987, 9.26], [4.779, 0.037, 12.178], [1.995, 3.557, 12.665], [7.925, 6.401, 11.459], [3.55, 5.512, 9.992], [4.702, 5.801, 12.333], [0.733, 10.229, 11.467], [6.573, 4.87, 8.371], [2.074, 9.091, 7.456], [5.05, 0.933, 13.56], [5.345, 0.852, 10.887], [9.517, 0.781, 13.186], [3.125, 10.381, 12.064], [9.569, -0.061, 11.739], [6.244, 4.941, 6.764], [4.938, 7.596, 6.806], [1.471, 7.997, 8.452], [6.199, 8.6, 7.078], [1.042, 6.544, 5.927], [1.518, 5.007, 5.643], [0.704, 3.779, 6.363], [2.753, 8.931, 19.285], [4.187, 9.523, 15.6], [6.384, 6.207, 21.721], [9.884, 3.684, 21.532], [6.279, 3.569, 19.419], [8.134, 5.092, 22.014], [8.13, 8.971, 23.467], [9.872, 7.41, 17.712], [6.384, 3.683, 21.53], [8.141, 4.52, 19.844], [2.884, 6.206, 21.723], [1.049, 10.118, 19.847], [4.634, 5.093, 22.013], [1.132, -0.156, 21.999], [8.137, 6.532, 23.534], [4.396, 2.504, 19.226], [9.883, 0.964, 21.713], [9.418, 8.428, 15.068], [8.19, 7.433, 19.771], [8.083, 10.041, 19.764], [4.49, 7.735, 19.185], [4.631, 8.972, 23.471], [4.634, 6.531, 23.536], [2.905, 0.096, 18.088], [6.381, 8.935, 21.518], [4.632, 3.718, 23.482], [9.884, 6.21, 21.712], [4.632, 1.276, 23.528], [9.884, 8.938, 21.516], [6.385, 7.682, 23.104], [0.355, 8.921, 16.203], [4.74, 10.116, 19.893], [2.884, 8.933, 21.517], [1.059, 6.223, 18.069], [10.024, 3.548, 19.408], [2.066, 3.183, 17.157], [1.327, 5.673, 16.009], [1.133, 5.092, 22.012], [9.884, 7.68, 23.098], [1.134, 3.718, 23.484], [1.133, 1.276, 23.53], [4.706, 4.898, 19.895], [2.884, 7.681, 23.104], [2.883, 0.959, 21.712], [1.111, 4.933, 19.86], [4.808, 0.849, 18.214], [9.884, 2.426, 23.111], [6.383, 2.425, 23.11], [1.185, 7.588, 19.627], [9.864, 8.633, 19.464], [8.132, 3.718, 23.486], [9.53, 1.997, 18.266], [2.882, 3.682, 21.528], [6.434, 4.807, 17.886], [8.047, 0.336, 15.777], [4.632, -0.157, 21.998], [1.129, 6.531, 23.534], [6.383, 0.959, 21.715], [8.163, 0.601, 17.688], [2.802, 3.743, 19.32], [8.133, 1.276, 23.532], [8.184, 9.531, 14.121], [2.6, 1.137, 14.793], [0.593, 0.416, 16.117], [9.867, 9.903, 17.897], [1.132, 8.971, 23.47], [4.863, 6.114, 18.033], [8.133, -0.154, 21.998], [1.549, 8.796, 14.527], [6.298, 9.906, 17.772], [6.468, 8.676, 19.446], [2.883, 2.425, 23.108], [1.278, 2.425, 19.511], [5.868, 8.468, 16.246], [2.973, 5.4, 18.122], [2.014, 8.051, 17.257], [0.946, 0.955, 18.144], [3.1, 7.712, 15.182], [1.593, 1.958, 12.565], [2.005, 8.632, 12.521], [6.755, 8.368, 14.667], [6.738, 1.861, 18.509], [1.236, 6.929, 12.272], [8.228, 6.063, 18.255], [0.509, 1.362, 14.395], [2.432, 3.858, 14.234], [1.497, 3.984, 15.726], [6.642, 7.349, 17.83], [0.108, 3.176, 15.256], [4.144, 0.694, 15.04], [4.573, 6.862, 16.235], [3.776, 7.805, 13.316], [4.796, 1.603, 16.327], [9.943, 4.888, 17.948]]}, "run_times": ["melt and quench of 2 cells with the learned potential PET-MAD, 64 runs (166 atoms): 2,687 to 6,491 s each on 4 vCPUs (AMD EPYC, Intel Xeon).", "r²SCAN relaxation, 128 runs (166 atoms): 112 to 1,077 s each on 16 vCPUs (AMD EPYC, Intel Xeon).", "HSE06 single point, 4 runs (166 atoms): 555 to 1,062 s each on 16 vCPUs (AMD EPYC, Intel Xeon)."]}